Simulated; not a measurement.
{"formula": "BaCuP2O7", "space_group": "P-1", "property": "core-level binding energy in X-ray photoemission", "of": {"line": "Ba 3d5/2"}, "method": {"name": "HSE06 without the valence electrons' spin–orbit coupling, with a core electron taken out of one atom in a supercell of 88 atoms, and the valence electrons relaxed (ΔSCF)", "program": "dft", "known_error": "In our tests without moments, this calculation in HSE06 put 15 measured lines of elements past Ti too low by 0.4 to 2.8 eV, and in our runs it put the 3d lines of Ba and Cs about 5 eV below estimates that add r²SCAN's shift to the metal's measured line, so only differences between one element's crystals should be set against measurements."}, "notes": ["The spins were started in the crystal's antiferromagnetic order.", "Counted from the valence band's top, an energy tells as much of that top as of the atom's charge, and a spectrum that is counted from the Fermi level would lie higher.", "The energies are the calculation's own, with no measured line to set their scale. In the supercell, the DFT code's search for a lower state of the electrons was off. Satellites, vibrations and surfaces are left out.", "The remaining notes are on the crystal's structure and ground state.", "r²SCAN can choose the wrong magnetic order, or give one to a crystal that really has none."], "caution": "The crystal's structure or ground state is in some doubt; see the notes after the results.", "structure": {"cell": {"a": 5.225, "b": 7.424, "c": 7.598, "alpha": 103.07, "beta": 91.39, "gamma": 95.76}, "sites": [["Ba", "2i", 0.1943, 0.2764, 0.4267], ["Cu", "2i", 0.18, 0.1441, 0.9017], ["P", "2i", 0.2886, 0.6885, 0.902], ["P", "2i", 0.3108, 0.7662, 0.283], ["O", "2i", 0.0874, 0.888, 0.295], ["O", "2i", 0.0911, 0.8326, 0.9163], ["O", "2i", 0.2183, 0.5234, 0.75], ["O", "2i", 0.274, 0.6205, 0.0898], ["O", "2i", 0.2986, 0.6563, 0.4275], ["O", "2i", 0.4279, 0.1189, 0.711], ["O", "2i", 0.4365, 0.2191, 0.1012]], "relaxed_in": "r²SCAN", "starting_structure": "a measured one from the Crystallography Open Database"}, "values": {"binding_energy_from_the_valence_band_top_eV": 773.24, "counted_from": "the valence band's top"}, "ground_state": {"method": "r²SCAN", "program": "dft", "energy_above_hull_meV_per_atom": 0, "magnetic_order": "antiferromagnetic"}, "notes_on_the_results": {"notes": ["The same calculation in plain r²SCAN gives 777.39 eV. Part of that difference is the core's own, and alike in all of the element's crystals.", "The hole leaves the supercell charged. The DFT code adds 0.60 eV for its periodic images, with the electrons' permittivity of 2.9 to 3.6 that it gives in PBEsol+U.", "The remaining notes are on the crystal's structure and ground state.", "Without a U, the gap in r²SCAN of a compound with moments on an open d shell can be several times too narrow."]}, "run_times": {"this_property": ["HSE06 single point (44 atoms, 16 k-points, spin-polarised): 80 s on 16 vCPUs (AMD EPYC).", "PBEsol+U DFPT permittivity and Born charges with their ground state (44 atoms, 36 k-points, further k-points of its own for the field's response, spin-polarised): 2.9 min on 16 vCPUs (AMD EPYC).", "pydefect, image-charge correction: 1 s on 4 vCPUs (Intel Xeon).", "HSE06 ΔSCF core-level binding energy from a ground state and a core-hole run (88 atoms, 8 k-points, spin-polarised): 93 min on 32 vCPUs (Intel Xeon).", "r²SCAN single point (44 atoms, 16 k-points, spin-polarised): 15 s on 16 vCPUs (AMD EPYC).", "r²SCAN ΔSCF core-level binding energy from a ground state and a core-hole run (88 atoms, 8 k-points, spin-polarised): 4.6 min on 16 vCPUs (AMD EPYC).", "Together these used 52 vCPU-hours."]}}